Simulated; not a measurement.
{"film": "amorphous InGaZnO₄ of low density (5.24 g/cm³)", "defect": "an added water molecule", "series": "Water molecules in amorphous InGaZnO₄ of low density (5.24 g/cm³), from site to site", "method": "Plane-wave PAW DFT in our DFT code, at the one k-point (¼, ¼, ¼) and at the film's own fixed lattice. r²SCAN found the structures, with the middle of a smooth cutoff at 330 eV in the searches and then at 540 eV. HSE06, DD-PBE0 and HISS are single points at those structures, at 510 eV. DD-PBE0 has 1/ε∞ = 0.307 of exact exchange, by the film's calculated ε∞, and HISS is a double range-separated hybrid. An even number of electrons was relaxed without spin, and then tested for a lower magnetic state in r²SCAN, but not in the hybrids. \"HSE06, relaxed\" is no single point, but has each structure converged again in HSE06. At each charge DFT relaxed starting structures about the site. Where a first round of those gave a form of the wanted sort, with an even number of electrons, a learned potential proposed more. The lowest form of that sort was taken, which needn't be the lowest in the cell. Where hops were searched, it then settled, step by step, into any lower minimum that it reaches with its charge kept, either over less than 0.2 eV or, if that minimum is no hop away, by a way no higher than its lowest hop. The film wasn't annealed about it. Only the neutral molecule was searched, whole or split into two hydroxyls. For those, each H in turn was also tried on every O within 6 Å of the chosen one, so they needn't be neighbours. The first starts lay within about 3.5 Å of the chosen O, and were followed wherever they relaxed to. No dispersion correction was added, which would lower a molecule's energy in the film. Its turning and rattling are treated as harmonic vibrations, which is crude in a wide void. A formation energy counts from the free molecule at rest. The edges are from a 2×2×2 mesh through Γ. Electrons that spread over more than a quarter of the atoms are the band's, and give no value. Atoms' charges and spins, lengths and harmonic wavenumbers are r²SCAN's, the last with all but the defect's own atoms held. A free energy adds the ideal gases, those atoms' modes and an O₂'s spin states, less the chosen O's three modes for each O of the film that those atoms include or replace, and no other change in the film's vibrations or edges. To see whether the glass itself had relaxed, each of r²SCAN's forms was undone and relaxed, which can miss a gain. A form one hop away wasn't, and may include one. It's the end of a hop that was recorded, and others may end lower. In, Ga and Zn count as bonded to O, F or N within 2.65, 2.35 and 2.5 Å, and to Cl within 0.35 more. Two anions are bonded within 2.1 Å, or 2.3 with Cl. A metal's count of O leaves out an added O₂. Its bond to O is broken or made if it passes that length by 0.15 Å on both sides. Coordinates are in Å from the middle of the defect's anions, or from the O that has most of a lone hole, as are a form's distances to the chosen site and to other forms. The film's change leaves out any atom that is added or taken out, with its bonds.", "film's_making": "The film is modelled by 8 cubic, periodic and stoichiometric cells of 168 atoms, with no surface and no hydrogen of their own. A learned potential cooled each from a melt, at 10 K/ps from 1,900 to 700 K, in a swollen box that it then released, which left it less dense, with wider voids. r²SCAN relaxed the cells to zero pressure, though a cube keeps a shear stress of about 1 GPa, and aged them: it put a vacancy (neutral, and +2) or a proton at each O, or a hydride beside each metal atom, relaxed, undid that and relaxed again, and kept any form that was over 0.04 eV lower with no O–O or metal–metal bond. A wider search can still find lower ones. A sputtered or ALD film isn't made so, and its structure may differ.", "known_errors": "At 30 sites of ten such defects in three compositions, r²SCAN's search was repeated with up to twice the starts and other random shakes. Of their 55 forms, 51 kept their energy within 0.05 eV. The other four differed by 0.3 to 0.5 eV (20 to 35% of r²SCAN's mean gap), two each way, so a search can miss a lower form. In cells four times as large, relaxed again in r²SCAN at the lower cutoff and with no new search, 55 formation energies moved by 0.13 eV, and 39 levels by 0.12 (root mean squares; both about 9% of that gap). Those of charged added O, of two holes and of two trapped electrons moved by up to 0.5. At the same structures, 16 r²SCAN levels differed in VASP by 0.04 eV, and 47 formation energies by 0.08 (root mean squares; 3 and 6% of that gap).", "lab_check": "No energy or level of this defect in an amorphous film was compared with a measurement, so those and their trends with composition are unchecked. In crystals, the enthalpies of making Zn(OH)₂, GaOOH and In(OH)₃ from their metals' oxides and water vapour were compared with measured ones, at 298 K and with r²SCAN's harmonic modes. HSE06's were 20% off (0.14 eV for each H₂O; a root mean square), within our bar of 0.2 eV, DD-PBE0's 19%, HISS's 18% and r²SCAN's 6%. HSE06's changes between metals were off by 97% of the measured changes (0.2 eV), which misses our bar of 50%, mostly as it binds GaOOH's water too weakly. The other hybrids' were about as far off, and r²SCAN's by 25%.", "cell": {"atoms": "In24 Ga24 Zn24 O96", "side_Å": 13.19, "film's_density_g/cm³": 5.24}, "site": "cell 5, site 79, an O that was chosen beside its cell's widest void", "cell's_gap_eV": {"r²SCAN": 1.35, "HSE06": 2.49, "DD-PBE0": 3.74, "HISS": 3.38, "HSE06, relaxed": 2.54}, "charges": [{"charge": "0", "starting_structures": "173", "it_is": "two hydroxyls", "its_anions": [{"atom": "O", "its_metals_(and_how_many_O_each_has)": "Ga at 1.89 Å (4 O), In at 2.20 Å (5 O)", "Bader_charge_e": -1.26}, {"atom": "O", "its_metals_(and_how_many_O_each_has)": "Zn at 2.11 Å (4 O), Zn at 2.12 Å (5 O), In at 2.28 Å (5 O)", "Bader_charge_e": -1.25}], "hydrogen": [{"nearest_O_Å": 0.965, "next_O_Å": 3.1, "between_those_O_Å": 3.62, "nearest_O's_metals": "Zn at 2.11 Å (4 O), Zn at 2.12 Å (5 O), In at 2.28 Å (5 O)", "other_H_Å": 7.699, "Bader_charge_e": 0.58}, {"nearest_O_Å": 0.965, "next_O_Å": 2.85, "between_those_O_Å": 3.39, "nearest_O's_metals": "Ga at 1.89 Å (4 O), In at 2.20 Å (5 O)", "other_H_Å": 7.699, "Bader_charge_e": 0.59}], "from_the_chosen_site_Å": 2.58, "film's_change": {"furthest_move": "Ga by 1.09 Å", "move_over_0.5_Å": "1 Ga, 1 Zn, 1 O and 1 In", "bonds_broken": "1 In–O, 1 Ga–O and 1 Zn–O", "bonds_made": "1 In–O, 1 Ga–O and 4 Zn–O"}, "atoms_within_3.5_Å_xyz": "O 0.02 1.40 -0.37; In 1.79 1.46 0.72; Ga -1.57 1.83 0.47; O -1.56 0.61 1.84; Ga -0.01 1.33 -2.19; O 2.50 -0.52 0.52; O -0.50 -2.79 -1.03; Zn -2.66 -0.90 1.36; O -1.21 0.18 -2.91; O 1.74 0.88 -2.52; O 1.10 1.28 2.71; Ga 2.53 -1.80 -0.76; H 0.41 -2.53 2.00; O -2.79 1.76 -0.90; O -3.19 -1.32 -0.53", "its_own_atoms'_wavenumbers_cm⁻¹": [3773, 3766, 952, 756, 613, 502, 400, 363, 324, 321, 235, 158], "formation_energy_eV": {"r²SCAN": -1.53, "HSE06": -1.25, "DD-PBE0": -1.3, "HISS": -1.35, "HSE06, relaxed": -1.24}, "to_add_for_a_free_energy_eV": {"against": "0.01 bar of H₂O", "100 °C": 0.8}, "lowest_form_of_the_other_sort": {"it_is": "a whole molecule", "its_anions": [{"atom": "O", "its_metals_(and_how_many_O_each_has)": "Zn at 2.04 Å (4 O)", "Bader_charge_e": -1.26}], "hydrogen": [{"nearest_O_Å": 0.978, "next_O_Å": 2.08, "between_those_O_Å": 3.05, "nearest_O's_metals": "Zn at 2.04 Å (4 O)", "other_H_Å": 1.61, "Bader_charge_e": 0.63}, {"nearest_O_Å": 0.998, "next_O_Å": 1.72, "between_those_O_Å": 2.69, "nearest_O's_metals": "Zn at 2.04 Å (4 O)", "other_H_Å": 1.61, "Bader_charge_e": 0.63}], "from_the_chosen_site_Å": 3.2, "film's_change": {"furthest_move": "Zn by 0.30 Å"}, "atoms_within_3.5_Å_xyz": "O 0.00 0.00 0.00; H 0.53 0.51 -0.64; H -0.63 0.62 0.46; Zn 0.79 -0.97 1.62; O -1.40 1.56 1.69; O -0.90 -1.01 2.57; Zn -2.27 -1.53 1.19; O 1.59 1.45 -2.17; O 1.30 -2.65 0.90; O 2.69 1.73 0.68; Zn 0.06 1.34 3.10; Ga -1.38 3.06 0.58; O -3.42 -0.26 0.18; O 1.63 0.07 3.03; O 0.34 3.45 -0.15", "its_own_atoms'_wavenumbers_cm⁻¹": [3501, 3084, 1636, 889, 744, 642, 341, 178, 146], "formation_energy_eV": {"r²SCAN": -1.36, "HSE06": -1.07, "DD-PBE0": -1.08, "HISS": -1.12, "HSE06, relaxed": -1.07}, "to_add_for_a_free_energy_eV": {"against": "0.01 bar of H₂O", "100 °C": 0.82}}}], "two_hydroxyls_over_the_whole_molecule_eV": {"r²SCAN": -0.17, "HSE06": -0.18, "DD-PBE0": -0.22, "HISS": -0.23, "HSE06, relaxed": -0.17}, "notes": ["At charge 0, the film doesn't go back once the defect is undone, but in r²SCAN stays 0.45 eV over where it began."], "note_on_the_runs": "A run of rough relaxations has up to four, with the time of all and the steps of the longest.", "run_times": ["rough r²SCAN relaxations of a search, in our DFT code, 47 runs (168 to 171 atoms): 81 to 1,666 s each on 4 vCPUs (AMD EPYC, Intel Xeon).", "relaxations with a learned potential, and not DFT (171 atoms): 8 s on one shared H100.", "r²SCAN relaxation and single point, in our DFT code, 4 runs (168 to 171 atoms): 262 to 1,035 s each on 8 vCPUs (AMD EPYC, Intel Xeon).", "single points in HSE06, DD-PBE0, HISS, with the search for lower states, in our DFT code, 2 runs (171 atoms): 47 to 63 s each on one H100.", "HSE06 relaxation and single point, in our DFT code, 2 runs (171 atoms): 27 to 30 s each on one H100.", "r²SCAN force constants by finite differences, in our DFT code, 3 runs (168 to 171 atoms): 197 to 1,579 s each on 8 vCPUs (AMD EPYC, Intel Xeon).", "the molecule H₂O in each method, with its modes, in our DFT code (3 atoms): 365 s on 8 vCPUs (Intel Xeon).", "rough r²SCAN relaxations of a search, in our DFT code (168 atoms): 62 s on 8 vCPUs (AMD EPYC).", "single points in HSE06, DD-PBE0, HISS, with the search for lower states, in our DFT code (168 atoms): 46 s on one H200.", "HSE06 relaxation and single point, in our DFT code (168 atoms): 27 s on one H200.", "single points in r²SCAN, HSE06, DD-PBE0, HISS, with the search for lower states, in our DFT code (168 atoms): 127 s on one H200.", "single points in HSE06, with the search for lower states, in our DFT code (168 atoms): 38 s on one H200."]}